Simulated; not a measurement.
{"formula": "CoBr2", "space_group": "P-3m1", "property": "the elastic constants, and the bulk, shear and Young's moduli", "method": {"name": "small strains, starting from the crystal as relaxed in r²SCAN", "program": "VASP 6.6.1", "run_in": "r²SCAN", "as_run": ["VASP strained the relaxed crystal, in r²SCAN."], "by_quantity": ["bulk modulus: r²SCAN, Hill's mean"], "in_general": "The cell is strained slightly along each independent direction, its atoms are relaxed, and the elastic constants are read from the stresses, in the ground state's own method and magnetic order. The moduli are Hill's means for a dense polycrystal at 0 K. They say how a perfect crystal gives at first, and nothing of when it yields or breaks. Our DFT code, VASP or ABINIT gives the forces and stresses, and our own scripts fit the constants to them. Outside our DFT code they also relax the atoms, and they correct VASP's stress for its cutoff."}, "notes": ["VASP strained the relaxed crystal, in r²SCAN."], "caution": "Some of these results are doubtful; see the notes after them.", "structure": {"cell": {"a": 3.745, "c": 6.389}, "sites": [["Co", "1a", 0, 0, 0], ["Br", "2d", "1/3", "2/3", 0.223]], "relaxed_in": "r²SCAN", "starting_structure": "a calculated one from the Materials Project"}, "values": {"bulk_modulus_in_GPa": 20, "shear_modulus_in_GPa": 9, "Young's_modulus_in_GPa": 24}, "notes_on_the_results": {"notes": ["Elastic constants in GPa (atoms relaxed under strains of about 1%, x along a and y in the plane of a and b): C₁₁ = 67.8, C₁₂ = 24.9, C₁₃ = 3.7, C₃₃ = 20.1, C₄₄ = 2.4, C₁₄ = −0.4.", "A polycrystal, by Hill's mean: bulk modulus 20.0 GPa, shear modulus 9.2 GPa, Young's modulus 24.0 GPa, Poisson's ratio 0.30. The crystal is so anisotropic that the mean is only a rough guide, since Reuss's and Voigt's bounds put the bulk modulus between 15.5 and 24.5 GPa and the shear modulus between 5.0 and 13.5 GPa."]}, "run_times": {"this_calculation": ["The learned potential PET-OMat, finite-difference Hessian to precondition DFT's relaxation, 5 runs (6 atoms): 10 to 12 s each on 4 vCPUs (Intel Xeon), summing to 56 s.", "VASP, r²SCAN relaxation in a fixed cell for the elastic constants, 5 runs (6 atoms, 144 k-points, spin-polarised): from 4.2 min (2 steps) to 9.8 min (3 steps) on 16 vCPUs (AMD EPYC), summing to 38 min.", "Together these used 10 vCPU-hours."]}}